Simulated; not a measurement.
{"material": "amorphous Si₅₃Al₄₀Zr₇ oxide", "family": "silicate glasses and oxynitrides", "design": {"base": "Si", "second": "Al", "second_percent": 40, "third": "Zr", "third_percent": 7, "fourth": null, "fourth_percent": 0, "nitrogen": 0}, "nominal_atomic_percent": {"Al": 14.29, "O": 64.29, "Si": 18.93, "Zr": 2.5}, "method": "One cell of this glass, which learned potentials quenched from the melt and DFT then relaxed. One cell's values scatter about the glass's. Springs kept the hot anions from pairing. So fast a quench leaves more disorder than a real glass has, and the composition may really crystallise or unmix. VASP then calculated the cells in r²SCAN+rVV10 at one k-point, without spin. A cell counts as relaxed if no force is over 0.15 eV/Å. A learned potential proposes how the ions follow a strain or a field, and directions in which it slides are pinned. That can leave one cell's modulus a fifth too high. The moduli are Voigt's averages, an upper bound. Neighbours are counted within 1.32 times the cation's usual distance to its three nearest anions, and their means are over the cations. The mean bond length averages each kind of bond's median. The formation energy is from the elements' crystals and molecules, whose runs had their own cutoff and k-meshes, with no correction. The electrons' responses are plain r²SCAN's. The spectrum is of independent electrons on a finer mesh, with the empty bands raised by HSE06's shift. Tauc's line is fitted where α is 30,000 to 200,000 per cm, and no gap is given where it ends well below the cells' lowest transitions. The index is at 633 nm, from ε∞ in a finite field, with that spectrum's dispersion.", "check_against_measurements": {"summary": "Against measurements on dense films and bulk glasses of oxides and oxynitrides, this method's mean error, and its root-mean-square error in a change, were: density 1% low and 5% (45 cases); Young's modulus 18% low and 21% (29 cases); index 1% high and 3% (34 cases); dielectric constant κ 3% low and 37% (76 cases); Tauc gap 13% low and 23% (31 cases, and 1 with no value). Over amorphous materials of all sorts, they were 1% high and 2% for 50 bond lengths, and 1% high and 13% for 53 coordination numbers. No formation energy or thermal conductivity was compared.", "properties": {"density": {"bar": "met", "least_change_taken_as_resolved": "12%"}, "Young's modulus": {"bar": "missed, with an error in a change of 21% (23% among films), against a bar of 11% and 64% for predicting no change", "least_change_taken_as_resolved": "26%"}, "refractive index": {"bar": "missed, with an error in a change of 4.1% among films, against a bar of 3.5% and 19% for predicting no change", "least_change_taken_as_resolved": "7%"}, "dielectric constant κ": {"bar": "missed, with an error in a change of 37% (45% among films), against a bar of 15% and 90% for predicting no change", "least_change_taken_as_resolved": "57%"}, "Tauc gap": {"bar": "missed, with an error in a change of 23%, against a bar of 9% and 39% for predicting no change", "least_change_taken_as_resolved": "26%"}, "mean bond length": {"bar": "missed, with an error in a change of 2.7% among films, against a bar of 2% and 22% for predicting no change", "least_change_taken_as_resolved": "4%"}, "mean coordination number": {"bar": "missed, with an error in a change of 13% (15% among films), against a bar of 10% and 69% for predicting no change", "least_change_taken_as_resolved": "17%"}}}, "atoms_in_the_cell": {"Al": 14, "O": 63, "Si": 19, "Zr": 2}, "density_g_per_cm3": 2.707, "youngs_modulus_gpa": 88.531, "mean_coordination": 4.2, "mean_bond_length_angstrom": 1.721, "formation_energy_ev_per_atom": -3.066, "static_dielectric_constant": 5.71, "refractive_index": 1.575, "tauc_gap_ev": 5.891, "bulk_modulus_gpa": 51.954, "shear_modulus_gpa": 36.403, "electronic_dielectric_constant": 2.449, "hse06_gap_between_levels_at_gamma_ev": 5.852, "failures": [], "structure_from_the_learned_potential": {"cubic_cell_side_angstrom": 10.909, "positions_angstrom": {"Al": [[4.683, 2.068, 10.199], [4.564, 0.952, 7.262], [0.575, 9.984, 2.368], [0.674, 7.233, 2.21], [7.422, 9.237, 4.708], [9.438, 0.067, 4.09], [7.214, 1.651, 4.963], [0.098, 2.876, 2.629], [10.693, 3.933, 8.308], [9.241, 6.218, 10.086], [8.341, 3.791, 10.535], [1.917, 1.742, 8.605], [2.093, 5.155, 8.097], [8.697, 4.489, 4.895]], "O": [[5.728, 5.023, 7.242], [10.142, 3.45, 4.634], [4.309, 3.208, 3.594], [9.81, 6.9, 2.55], [9.305, 5.868, 5.766], [7.492, 3.41, 5.607], [5.027, 3.233, 0.541], [3.209, 5.691, 6.93], [9.713, 4.524, 9.628], [1.725, 6.279, 1.317], [0.662, 1.563, 6.007], [1.517, 9.874, 5.752], [3.175, 8.07, 5.02], [7.326, 3.476, 9.202], [8.506, 5.423, 0.657], [9.728, 3.07, 7.201], [1.18, 8.478, 3.423], [5.615, 8.865, 5.107], [5.129, 7.549, 7.358], [7.902, 2.918, 1.047], [9.68, 9.705, 2.746], [7.643, 8.151, 3.371], [10.739, 9.801, 9.831], [8.619, 8.308, 0.797], [9.044, 1.267, 5.418], [5.944, 0.881, 10.272], [0.449, 0.192, 3.856], [2.374, 5.583, 9.704], [2.843, 0.961, 7.378], [9.5, 1.544, 2.748], [2.83, 1.601, 10.267], [0.341, 5.559, 7.571], [5.117, 10.208, 7.48], [0.754, 2.328, 1.052], [4.045, 6.754, 0.368], [10.442, 4.452, 2.148], [5.027, 6.312, 5.054], [7.5, 10.885, 4.2], [6.144, 7.981, 0.699], [8.747, 0.836, 9.898], [5.747, 5.646, 2.036], [5.929, 1.553, 6.227], [7.4, 8.963, 6.682], [10.642, 7.141, 10.056], [0.253, 1.285, 8.943], [2.051, 8.146, 10.255], [9.415, 10.476, 7.743], [9.799, 7.86, 7.368], [7.287, 9.63, 9.929], [2.931, 0.992, 4.535], [9.293, 9.442, 5.27], [6.95, 2.184, 3.199], [1.585, 2.942, 3.552], [1.509, 3.476, 8.302], [3.222, 1.618, 1.928], [0.741, 7.261, 5.648], [7.8, 7.061, 9.58], [4.59, 7.83, 2.803], [4.841, 2.346, 8.428], [1.529, 10.768, 1.16], [0.316, 8.605, 1.179], [8.086, 4.94, 3.303], [7.636, 0.301, 1.264]], "Si": [[0.481, 8.49, 10.463], [9.146, 5.333, 2.174], [2.511, 6.662, 10.849], [7.389, 8.192, 10.636], [8.031, 1.66, 2.059], [5.729, 8.931, 6.842], [1.506, 0.489, 5.14], [7.347, 0.223, 10.551], [5.141, 7.013, 1.484], [4.597, 7.716, 4.387], [9.071, 9.204, 6.862], [8.86, 8.349, 2.369], [1.624, 8.443, 5.016], [10.172, 2.361, 5.838], [2.013, 1.363, 0.855], [10.47, 6.605, 6.553], [3.012, 2.248, 3.42], [4.722, 6.104, 6.666], [10.041, 0.173, 9.132]], "Zr": [[5.709, 3.698, 2.256], [6.478, 3.275, 7.485]]}}, "structure_relaxed_by_dft": {"cubic_cell_side_angstrom": 10.884, "positions_angstrom": {"Al": [[4.676, 2.085, 10.179], [4.552, 0.944, 7.247], [0.583, 9.952, 2.361], [0.678, 7.2, 2.217], [7.402, 9.21, 4.693], [9.42, 0.058, 4.079], [7.189, 1.63, 4.944], [0.089, 2.872, 2.642], [10.673, 3.908, 8.303], [9.209, 6.2, 10.05], [8.311, 3.783, 10.519], [1.924, 1.743, 8.589], [2.085, 5.14, 8.06], [8.661, 4.476, 4.879]], "O": [[5.729, 5.002, 7.227], [10.104, 3.434, 4.611], [4.316, 3.221, 3.596], [9.781, 6.882, 2.545], [9.27, 5.854, 5.746], [7.469, 3.387, 5.582], [5.021, 3.242, 0.552], [3.202, 5.672, 6.895], [9.685, 4.503, 9.614], [1.723, 6.249, 1.31], [0.653, 1.562, 5.998], [1.509, 9.847, 5.757], [3.174, 8.049, 5.026], [7.298, 3.453, 9.196], [8.473, 5.414, 0.651], [9.692, 3.067, 7.192], [1.184, 8.456, 3.42], [5.606, 8.851, 5.106], [5.121, 7.522, 7.347], [7.895, 2.911, 1.056], [9.661, 9.687, 2.73], [7.619, 8.124, 3.358], [10.702, 9.782, 9.818], [8.595, 8.28, 0.781], [9.014, 1.25, 5.411], [5.926, 0.89, 10.253], [0.456, 0.184, 3.851], [2.371, 5.559, 9.668], [2.828, 0.952, 7.351], [9.487, 1.538, 2.749], [2.828, 1.612, 10.246], [0.329, 5.535, 7.557], [5.101, 10.183, 7.483], [0.75, 2.329, 1.062], [4.041, 6.736, 0.362], [10.411, 4.446, 2.144], [5.035, 6.298, 5.034], [7.485, 10.851, 4.171], [6.119, 8.012, 0.685], [8.73, 0.854, 9.875], [5.761, 5.668, 2.029], [5.917, 1.526, 6.213], [7.386, 8.95, 6.672], [10.608, 7.121, 10.023], [0.263, 1.295, 8.932], [2.047, 8.124, 10.224], [9.404, 10.469, 7.718], [9.776, 7.842, 7.361], [7.287, 9.618, 9.876], [2.93, 0.999, 4.528], [9.273, 9.414, 5.253], [6.93, 2.171, 3.194], [1.585, 2.964, 3.553], [1.514, 3.462, 8.273], [3.215, 1.621, 1.935], [0.737, 7.233, 5.636], [7.766, 7.036, 9.542], [4.575, 7.839, 2.793], [4.82, 2.343, 8.404], [1.532, 10.742, 1.152], [0.316, 8.57, 1.18], [8.044, 4.919, 3.286], [7.622, 0.291, 1.257]], "Si": [[0.476, 8.466, 10.438], [9.112, 5.323, 2.165], [2.509, 6.637, 10.817], [7.365, 8.181, 10.591], [8.015, 1.646, 2.061], [5.717, 8.91, 6.841], [1.508, 0.488, 5.141], [7.332, 0.229, 10.519], [5.133, 7.027, 1.474], [4.593, 7.706, 4.376], [9.052, 9.187, 6.849], [8.836, 8.331, 2.355], [1.622, 8.417, 5.014], [10.136, 2.352, 5.828], [2.012, 1.367, 0.856], [10.439, 6.585, 6.541], [3.014, 2.264, 3.424], [4.72, 6.082, 6.646], [10.022, 0.183, 9.114]], "Zr": [[5.725, 3.717, 2.26], [6.478, 3.251, 7.465]]}}, "run_times": ["melt and quench on the learned potential PET-MAD-S 1.6 (with VASP's single points, to correct its pressure), 6 runs (98 to 101 atoms): 3,912 to 7,544 s each on 4 vCPUs (AMD EPYC, Intel Xeon).", "r²SCAN+rVV10 relaxation in VASP, 6 runs (98 to 101 atoms): 242 to 711 s each on 16 vCPUs (AMD EPYC, Intel Xeon).", "r²SCAN response to a field in VASP, 4 runs (98 to 101 atoms): 1,138 to 1,677 s each on 16 vCPUs (AMD EPYC).", "r²SCAN+rVV10 force constants in VASP, 4 runs (98 to 101 atoms): 432 to 666 s each on 16 vCPUs (AMD EPYC, Intel Xeon).", "r²SCAN+rVV10 elastic constants in VASP, 6 runs (98 to 101 atoms): 677 to 1,102 s each on 16 vCPUs (AMD EPYC, Intel Xeon).", "HSE06 levels in VASP, 4 runs (98 to 101 atoms): 139 to 160 s each on 16 vCPUs (AMD EPYC).", "r²SCAN optical spectrum in VASP, 4 runs (98 to 101 atoms): 540 to 703 s each on 16 vCPUs (AMD EPYC).", "r²SCAN response to a field in VASP (again, by damped steps, as the Born charges had missed their sum rule) (98 atoms): 1,659 s on 16 vCPUs (AMD EPYC)."]}